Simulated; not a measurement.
{"formula": "Pt4In", "space_group": "I4/m", "property": "optical response and colour of a metal", "method": {"name": "r²SCAN", "program": "dft", "known_error": "In our tests on 21 metals, its reflectance near 633 nm missed the measured one by 4 percentage points in the median, but by 19 to 28 in copper, TiN and AuAl₂, and in an earlier test by 38 in VN."}, "notes": ["The spectrum is that of independent particles, without local fields or spin–orbit coupling. The free electrons' damping isn't calculated, but taken as 0.1 eV. The transitions between bands are smeared by 0.1 eV, and their lifetimes, which would smooth peaks and dips, are left out.", "A reflectance is a flat surface's at normal incidence, and the colour is that of its mirror reflection in daylight. They and ε are means over polarisations. The film is free-standing and has that mean ε, and the sunlight is AM1.5G. The sphere is far smaller than the wavelength, and a value for a range is a mean over photon energy.", "The lowest plasmon is taken as the first energy at which ε₁ rises through zero with an ε₂ under 2, or under 5 if that zero is sharp. The strongest peak of energy loss can lie far higher. Over 8 eV ε₁ often grazes zero, so the plasmon can be many eV wide, and another zero could have counted. Its energy hasn't been tested against measurement."], "structure": {"cell": {"a": 6.304, "c": 4.052}, "sites": [["Pt", "8h", 0.1966, 0.4015, 0], ["In", "2a", 0, 0, 0]], "relaxed_in": "r²SCAN", "starting_structure": "a calculated one from the Alexandria database"}, "values": {"unscreened_plasma_energy_of_free_electrons_eV": 3.98, "least_unscreened_plasma_energy_over_polarisations_eV": 3.81, "polarisation_of_plasmon_and_onset": "none, as they are those of the mean ε", "lowest_plasmon_eV": 22.93, "interband_onset_eV": null, "reflectance_percent": {"450 nm": 60, "550 nm": 66, "633 nm": 66, "650 nm": 66}, "permittivity_at_633_nm": {"ε1": -10, "ε2": 28}, "interband_ε2": {"0.5 eV": 79, "0.75 eV": 55, "1 eV": 46, "1.25 eV": 38, "1.5 eV": 37, "2 eV": 27, "3 eV": 11, "5 eV": 5.7}, "plasmonic_quality_−ε1/ε2_at_633_nm": 0.36, "colour_CIELAB": {"L*": 85, "a*": -1, "b*": 5, "C*": 5}, "sunlight_absorbed_by_an_opaque_piece_percent": 35, "daylight_through_a_10_nm_film_percent": 18, "width_of_hyperbolic_range_eV": 0.0, "absorption_of_a_small_sphere_in_water_um2_per_um3": {"400 to 700 nm": 16, "700 to 1350 nm": 3.7}, "mean_interband_ε2_from_800_to_2500_nm": 48}, "ground_state": {"method": "r²SCAN", "program": "dft", "energy_above_hull_meV_per_atom": 62, "magnetic_order": "none"}, "notes_on_the_results": {"notes": ["The free electrons' plasma energy is 3.98 eV (4.1 across c and 3.8 along c). The mean ε₁ first rises through zero at 4.64 eV, but with an ε₂ of 5.8 that is too damped to count as a plasmon. The lowest zero that is sharp, or has little loss, is the plasmon at 22.93 eV.", "Up to 8 eV, the mean ε₂ of the transitions between bands has a local peak of 7.8 at 6.6 eV. It is already over 1 at 0.3 eV, the lowest energy that is looked at, so no onset is given. A clear window, in which it stays under 1 just above the plasmon, is looked for only where the plasmon lies under 5 eV.", "At 633 nm, depending on the polarisation, it reflects 65% across c and 68% along c, a contrast of 2 points by the unrounded values.", "Between 0.5 and 5 eV, a small sphere of it in water absorbs with its most prominent peak at 4.46 eV, where its cross-section for each volume is 65 μm² per μm³ and ε is −0.46 + 5.6i for the polarisation that absorbs most. The sphere's plasmon needs ε₁ near −3.5 and a small ε₂.", "From 7.28 eV to 7.56 eV, ε₁ is negative for one polarisation and positive for another, and that is the widest of several such stretches. But to count as hyperbolic it has to be larger in size than ε₂ in both, and no such range is 0.05 eV wide. Within that stretch it comes nearest at 7.36 eV, where ε is −0.09 + 6.5i across c and 0.15 + 7.1i along c."]}, "run_times": {"this_property": ["r²SCAN single point with independent-particle optics (5 atoms, 768 k-points, 384-point k-mesh for the optics, 89 bands, k·p interpolation between the k-points): 44 s on 4 vCPUs (AMD EPYC)."]}}